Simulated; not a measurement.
{"material": "amorphous Si₅₄La₃₉Mg₇ oxide", "family": "silicate glasses and oxynitrides", "design": {"base": "Si", "second": "Mg", "second_percent": 7, "third": "La", "third_percent": 39, "fourth": null, "fourth_percent": 0, "nitrogen": 0}, "nominal_atomic_percent": {"La": 14.26, "Mg": 2.56, "O": 63.44, "Si": 19.74}, "method": "One cell of this glass, which learned potentials quenched from the melt and DFT then relaxed. One cell's values scatter about the glass's. Springs kept the hot anions from pairing. So fast a quench leaves more disorder than a real glass has, and the composition may really crystallise or unmix. VASP then calculated the cells in r²SCAN+rVV10 at one k-point, without spin. A cell counts as relaxed if no force is over 0.15 eV/Å. A learned potential proposes how the ions follow a strain or a field, and directions in which it slides are pinned. That can leave one cell's modulus a fifth too high. The moduli are Voigt's averages, an upper bound. Neighbours are counted within 1.32 times the cation's usual distance to its three nearest anions, and their means are over the cations. The mean bond length averages each kind of bond's median. The formation energy is from the elements' crystals and molecules, whose runs had their own cutoff and k-meshes, with no correction. The electrons' responses are plain r²SCAN's. The spectrum is of independent electrons on a finer mesh, with the empty bands raised by HSE06's shift. Tauc's line is fitted where α is 30,000 to 200,000 per cm, and no gap is given where it ends well below the cells' lowest transitions. The index is at 633 nm, from ε∞ in a finite field, with that spectrum's dispersion.", "check_against_measurements": {"summary": "Against measurements on dense films and bulk glasses of oxides and oxynitrides, this method's mean error, and its root-mean-square error in a change, were: density 1% low and 5% (45 cases); Young's modulus 18% low and 21% (29 cases); index 1% high and 3% (34 cases); dielectric constant κ 3% low and 37% (76 cases); Tauc gap 13% low and 23% (31 cases, and 1 with no value). Over amorphous materials of all sorts, they were 1% high and 2% for 50 bond lengths, and 1% high and 13% for 53 coordination numbers. No formation energy or thermal conductivity was compared.", "properties": {"density": {"bar": "met", "least_change_taken_as_resolved": "12%"}, "Young's modulus": {"bar": "missed, with an error in a change of 21% (23% among films), against a bar of 11% and 64% for predicting no change", "least_change_taken_as_resolved": "26%"}, "refractive index": {"bar": "missed, with an error in a change of 4.1% among films, against a bar of 3.5% and 19% for predicting no change", "least_change_taken_as_resolved": "7%"}, "dielectric constant κ": {"bar": "missed, with an error in a change of 37% (45% among films), against a bar of 15% and 90% for predicting no change", "least_change_taken_as_resolved": "45%"}, "Tauc gap": {"bar": "missed, with an error in a change of 23%, against a bar of 9% and 39% for predicting no change", "least_change_taken_as_resolved": "26%"}, "mean bond length": {"bar": "missed, with an error in a change of 2.7% among films, against a bar of 2% and 22% for predicting no change", "least_change_taken_as_resolved": "4%"}, "mean coordination number": {"bar": "missed, with an error in a change of 13% (15% among films), against a bar of 10% and 69% for predicting no change", "least_change_taken_as_resolved": "17%"}}}, "known_limit": "In the comparison with measurements, five of nine films with much La or Zr had a calculated κ of 1.6 to 1.8 times the measured one, though two of LaLuO₃ had a third too little. So a rise in κ that comes from adding either may not be real.", "atoms_in_the_cell": {"La": 14, "Mg": 3, "O": 62, "Si": 19}, "density_g_per_cm3": 4.386, "youngs_modulus_gpa": 84.87, "mean_coordination": 5.361, "mean_bond_length_angstrom": 2.119, "formation_energy_ev_per_atom": -3.345, "static_dielectric_constant": 11.887, "refractive_index": 1.778, "tauc_gap_ev": 6.505, "bulk_modulus_gpa": 63.029, "shear_modulus_gpa": 33.267, "electronic_dielectric_constant": 3.107, "hse06_gap_between_levels_at_gamma_ev": 5.674, "failures": [], "structure_from_the_learned_potential": {"cubic_cell_side_angstrom": 11.024, "positions_angstrom": {"La": [[10.495, 6.989, 3.117], [4.174, 5.798, 10.177], [8.988, 4.666, 7.718], [9.545, 0.324, 3.03], [4.942, 6.499, 6.523], [5.189, 7.891, 2.669], [3.516, 9.55, 8.588], [7.437, 10.397, 10.794], [0.023, 0.908, 6.805], [1.512, 4.02, 1.706], [0.636, 7.472, 7.057], [10.74, 6.751, 10.226], [7.898, 3.393, 4.09], [9.772, 2.003, 10.119]], "Mg": [[6.575, 3.038, 0.837], [2.553, 5.949, 4.307], [8.694, 8.645, 8.401]], "O": [[3.228, 0.914, 0.865], [2.356, 1.297, 4.599], [4.947, 1.381, 4.184], [3.938, 2.667, 6.198], [1.143, 0.524, 2.349], [11.02, 0.224, 8.97], [8.337, 5.729, 3.463], [7.656, 9.157, 6.471], [2.735, 0.826, 7.799], [6.886, 3.46, 9.994], [9.077, 7.179, 5.476], [4.52, 5.665, 3.512], [4.832, 10.187, 10.586], [2.554, 3.52, 8.175], [0.55, 5.222, 7.888], [10.413, 2.554, 3.862], [0.929, 2.102, 0.322], [7.316, 8.065, 9.796], [5.125, 8.964, 6.901], [3.769, 7.215, 8.47], [9.135, 9.251, 4.051], [9.814, 9.182, 10.044], [1.112, 7.707, 4.707], [2.579, 9.814, 3.78], [7.096, 2.714, 7.49], [3.866, 4.292, 1.226], [5.963, 10.014, 4.527], [3.446, 7.838, 0.865], [1.983, 6.314, 2.5], [7.199, 5.209, 5.814], [9.683, 4.348, 5.516], [8.392, 3.564, 1.424], [3.661, 7.677, 4.728], [2.252, 9.227, 6.45], [5.893, 6.479, 0.562], [10.031, 2.651, 8.004], [5.506, 4.815, 8.234], [6.508, 7.388, 4.638], [1.146, 8.73, 9.09], [7.234, 8.535, 1.347], [2.574, 5.462, 6.245], [9.654, 4.463, 10.239], [10.496, 5.212, 1.499], [8.075, 0.459, 8.68], [0.272, 10.845, 4.638], [5.913, 1.281, 0.534], [6.258, 0.327, 6.779], [5.985, 3.593, 2.645], [3.429, 3.401, 3.613], [9.587, 6.922, 8.25], [1.857, 5.939, 10.994], [9.135, 0.462, 0.8], [7.295, 0.978, 3.242], [0.594, 7.927, 1.148], [8.497, 6.327, 0.501], [4.787, 2.297, 8.707], [0.782, 4.83, 3.981], [8.679, 1.133, 6.037], [10.086, 9.284, 6.733], [1.195, 10.416, 0.01], [5.116, 10.587, 2.223], [1.006, 3.276, 6.05]], "Si": [[10.989, 3.731, 4.825], [3.483, 2.222, 7.738], [9.026, 8.85, 5.59], [7.212, 7.343, 0.231], [2.034, 7.152, 1.127], [2.43, 8.681, 4.956], [6.196, 9.858, 6.147], [1.687, 4.394, 7.106], [1.612, 0.087, 3.845], [3.678, 2.197, 4.689], [7.623, 1.137, 7.262], [0.231, 9.895, 9.798], [9.122, 4.797, 0.726], [6.051, 3.339, 8.636], [5.889, 0.271, 3.51], [1.619, 0.728, 0.787], [7.734, 6.38, 4.817], [4.707, 0.257, 0.728], [4.554, 4.293, 2.695]]}}, "structure_relaxed_by_dft": {"cubic_cell_side_angstrom": 11.028, "positions_angstrom": {"La": [[10.508, 6.966, 3.12], [4.183, 5.826, 10.199], [8.996, 4.675, 7.715], [9.554, 0.328, 3.016], [4.931, 6.511, 6.534], [5.204, 7.895, 2.689], [3.509, 9.565, 8.574], [7.44, 10.401, 10.782], [0.004, 0.906, 6.803], [1.528, 4.028, 1.706], [0.635, 7.48, 7.05], [10.74, 6.752, 10.23], [7.905, 3.396, 4.096], [9.792, 2.02, 10.123]], "Mg": [[6.589, 3.021, 0.846], [2.559, 5.94, 4.307], [8.706, 8.655, 8.401]], "O": [[3.235, 0.924, 0.861], [2.344, 1.304, 4.616], [4.943, 1.379, 4.18], [3.947, 2.671, 6.203], [1.146, 0.518, 2.353], [11.018, 0.219, 8.971], [8.338, 5.739, 3.459], [7.663, 9.177, 6.461], [2.738, 0.822, 7.803], [6.907, 3.445, 10.004], [9.083, 7.19, 5.472], [4.524, 5.671, 3.512], [4.821, 10.191, 10.569], [2.547, 3.513, 8.185], [0.549, 5.234, 7.903], [10.406, 2.538, 3.876], [0.919, 2.108, 0.343], [7.318, 8.055, 9.795], [5.132, 8.965, 6.906], [3.762, 7.221, 8.48], [9.149, 9.271, 4.041], [9.818, 9.177, 10.063], [1.107, 7.709, 4.712], [2.583, 9.825, 3.789], [7.098, 2.722, 7.488], [3.879, 4.297, 1.222], [5.956, 10.013, 4.52], [3.46, 7.843, 0.914], [1.964, 6.316, 2.509], [7.209, 5.204, 5.822], [9.699, 4.371, 5.509], [8.399, 3.564, 1.433], [3.665, 7.673, 4.725], [2.26, 9.22, 6.454], [5.911, 6.466, 0.574], [10.017, 2.648, 8.003], [5.516, 4.825, 8.256], [6.515, 7.395, 4.661], [1.133, 8.725, 9.089], [7.235, 8.553, 1.341], [2.572, 5.461, 6.251], [9.638, 4.476, 10.237], [10.511, 5.201, 1.49], [8.074, 0.456, 8.675], [0.264, 10.841, 4.64], [5.928, 1.269, 0.528], [6.249, 0.335, 6.771], [5.996, 3.583, 2.661], [3.431, 3.405, 3.612], [9.589, 6.931, 8.252], [1.867, 5.963, 11.002], [9.131, 0.471, 0.778], [7.302, 0.968, 3.247], [0.587, 7.943, 1.156], [8.516, 6.344, 0.521], [4.793, 2.302, 8.716], [0.797, 4.811, 3.974], [8.675, 1.138, 6.029], [10.091, 9.298, 6.736], [1.208, 10.428, 11.027], [5.115, 10.587, 2.214], [0.999, 3.274, 6.063]], "Si": [[10.998, 3.722, 4.823], [3.489, 2.221, 7.743], [9.035, 8.866, 5.582], [7.219, 7.348, 0.235], [2.033, 7.17, 1.144], [2.434, 8.679, 4.952], [6.196, 9.864, 6.141], [1.683, 4.393, 7.117], [1.609, 0.091, 3.855], [3.675, 2.198, 4.693], [7.618, 1.141, 7.258], [0.228, 9.898, 9.807], [9.122, 4.802, 0.731], [6.06, 3.341, 8.647], [5.885, 0.269, 3.503], [1.625, 0.73, 0.794], [7.741, 6.381, 4.823], [4.708, 0.252, 0.717], [4.565, 4.294, 2.697]]}}, "run_times": ["melt and quench on the learned potential PET-MAD-S 1.6 (with VASP's single points, to correct its pressure), 6 runs (96 to 101 atoms): 6,259 to 8,289 s each on 4 vCPUs (AMD EPYC, Intel Xeon).", "r²SCAN+rVV10 relaxation in VASP, 6 runs (96 to 101 atoms): 427 to 1,043 s each on 16 vCPUs (AMD EPYC, Intel Xeon).", "r²SCAN response to a field in VASP, 4 runs (96 to 101 atoms): 1,144 to 2,321 s each on 16 vCPUs (AMD EPYC, Intel Xeon).", "r²SCAN+rVV10 force constants in VASP, 4 runs (96 to 101 atoms): 890 to 1,282 s each on 16 vCPUs (AMD EPYC, Intel Xeon).", "r²SCAN+rVV10 elastic constants in VASP, 6 runs (96 to 101 atoms): 1,440 to 2,988 s each on 16 vCPUs (AMD EPYC).", "HSE06 levels in VASP, 4 runs (96 to 101 atoms): 185 to 364 s each on 16 vCPUs (AMD EPYC, Intel Xeon).", "r²SCAN optical spectrum in VASP, 4 runs (96 to 101 atoms): 868 to 1,349 s each on 16 vCPUs (AMD EPYC, Intel Xeon)."]}